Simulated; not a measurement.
{"formula": "CaGd4O7", "space_group": "P-1", "property": "refractive index and optical absorption", "method": {"name": "r²SCAN by independent particles, moved to HSE06's gap, without excitons, local fields, phonons or spin–orbit coupling", "program": "dft", "known_error": "We have no test on magnets, and in our tests on 54 other crystals with direct gaps over 1.2 eV, it missed the refractive index measured below the gap by 3% on average."}, "notes": ["In a magnet one shift for all transitions is crude, and those within an ion's own shell, which colour many such crystals, are missing. r²SCAN misplaces the f levels of Gd, so the transitions from or to them are unreliable.", "The remaining notes are on the crystal's structure and ground state.", "The gap in r²SCAN is typically 20 to 30% too narrow, by our tests.", "r²SCAN can choose the wrong magnetic order, or give one to a crystal that really has none."], "caution": "The crystal's structure or ground state is in some doubt; see the notes after the results.", "structure": {"cell": {"a": 7.196, "b": 9.155, "c": 11.588, "alpha": 72.28, "beta": 80.93, "gamma": 89.94}, "sites": [["Ca", "2i", 0.1108, 0.3251, 0.0625], ["Ca", "2i", 0.2894, 0.068, 0.3404], ["Gd", "2i", 0.0195, 0.7168, 0.4281], ["Gd", "2i", 0.0924, 0.8681, 0.1245], ["Gd", "2i", 0.1875, 0.504, 0.7394], ["Gd", "2i", 0.2109, 0.9357, 0.6552], ["Gd", "2i", 0.3086, 0.4917, 0.2628], ["Gd", "2i", 0.3905, 0.6738, 0.9382], ["Gd", "2i", 0.4055, 0.1326, 0.8735], ["Gd", "2i", 0.4835, 0.2844, 0.571], ["O", "2i", 0.0268, 0.4744, 0.3858], ["O", "2i", 0.0496, 0.9735, 0.2837], ["O", "2i", 0.1075, 0.5863, 0.101], ["O", "2i", 0.1271, 0.1164, 0.9984], ["O", "2i", 0.1771, 0.7107, 0.8104], ["O", "2i", 0.194, 0.2641, 0.73], ["O", "2i", 0.2474, 0.8178, 0.5074], ["O", "2i", 0.2509, 0.1795, 0.4972], ["O", "2i", 0.3088, 0.7356, 0.2727], ["O", "2i", 0.3344, 0.2919, 0.1873], ["O", "2i", 0.3775, 0.8814, 0.9992], ["O", "2i", 0.4061, 0.4203, 0.9021], ["O", "2i", 0.4408, 0.0237, 0.7175], ["O", "2i", 0.4689, 0.5253, 0.6148]], "relaxed_in": "r²SCAN", "starting_structure": "a calculated one from the Materials Project"}, "values": {"refractive_index_at_long_wavelengths": 1.97, "electronic_permittivity": 3.87, "refractive_index_at_589_nm": 2.0, "refractive_index_at_589_nm_by_polarisation": {"at 50° from b": 1.97, "at 32° from c": 2.01, "nearly perpendicular to the bc plane": 2.02}, "birefringence_at_long_wavelengths": 0.045, "birefringence_at_589_nm": 0.048, "abbe_number": 41, "onset_of_direct_absorption_at_1_per_μm_eV": 5.51, "onset_above_band_gap_eV": 0.21, "onset_of_direct_absorption_at_10_per_μm_eV": 6.01, "direct_absorption_at_589_nm_per_μm": 0, "efficiency_of_an_ideal_solar_cell_0.5_μm_thick_by_direct_absorption_percent": 0.0}, "ground_state": {"method": "r²SCAN", "program": "dft", "energy_above_hull_meV_per_atom": 38, "magnetic_order": "ferrimagnetic", "kind_of_order_is_decided_in_this_method": false}, "notes_on_the_results": {"notes": ["Every transition is moved up by 1.19 eV, which makes the least direct gap 5.32 eV, as in HSE06. The band gap in HSE06 is 5.30 eV, and without a phonon or the flip of a spin nothing is absorbed between the two.", "The transition across r²SCAN's least direct gap, at Γ, is weak: its Kane energy 2|p|²/m is 0.69 eV, as a mean over polarisations. That is summed over the 2 transitions within about 0.03 eV of the lowest. The first transition at that point whose mean Kane energy is 1 eV or more lies 0.29 eV higher.", "Some polarisation reaches 1 per μm at 5.37 eV, and at 5.57 eV all of them do, a spread of 0.20 eV. The first polarisation lies at 30° from b and the last at 28° from a, 74° apart.", "Up to 12 eV, the mean ε₂, smoothed by 0.1 eV, has a peak of 5.2 at 11.2 eV.", "The onsets share the error of HSE06's gap. In our tests on crystals other than halides to which it gave 4 to 6 eV, HSE06 missed 14 measured band gaps by 0.4 eV on average, nearly always too narrow, and 28 edges of absorption by as much, either way.", "The remaining notes are on the crystal's structure and ground state.", "The magnetic order is undecided, since the lowest states are too close to rank with confidence."]}, "run_times": {"this_property": ["HSE06 single point with band energies (48 atoms, 12 k-points, bands at 6 k-points, spin-polarised): 2.7 min on 32 vCPUs (AMD EPYC).", "r²SCAN single point with independent-particle optics (48 atoms, 60 k-points, 30-point k-mesh for the optics, 617 bands, k·p interpolation between the k-points, spin-polarised): 13 min on 16 vCPUs (AMD EPYC).", "r²SCAN single point with independent-particle optics (48 atoms, 60 k-points, 1 k-point for the optics, 297 empty bands, spin-polarised): 19 min on 16 vCPUs (AMD EPYC).", "Together these used 10 vCPU-hours."]}}